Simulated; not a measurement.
{"formula": "Ca(OH)Br", "space_group": "C2/m", "property": "relaxed structure and formation energy", "method": {"name": "r²SCAN+rVV10", "program": "dft", "known_error": "On layered crystals in our tests, it missed measured formation enthalpies by 0.08 eV per atom and volumes by 1.9% on average. Its competing phases and elements may have used any of our builds. Put on one zero, their energies agreed within 0.13 meV per atom in nine of ten, but about one magnetic run in fifty ended in another state."}, "notes": ["The hull is built from a list of measured and predicted phases of these elements, in the same method. Most of those were relaxed by a learned potential and then loosely by DFT, which in a few left the potential's cell as it was.", "The formation energy leaves out zero-point energy, which matters with so much hydrogen.", "The formation energy is relative to fcc Ca, O₂ molecules, H₂ molecules and solid Br₂.", "The gap in r²SCAN+rVV10 is typically 20 to 30% too narrow, by our tests."], "structure": {"cell": {"a": 10.942, "b": 4.011, "c": 6.776, "beta": 107.76}, "sites": [["Ca", "4i", 0.2074, 0, 0.2747], ["O", "4i", 0.3471, 0, 0.609], ["H", "4i", 0.4385, 0, 0.6318], ["Br", "4i", 0.1049, 0, 0.8162]], "relaxed_in": "r²SCAN+rVV10", "before_relaxation": {"source": "a calculated one, made by putting other elements into a structure from the Materials Project or the Crystallography Open Database and relaxing it with the learned potential PET-OMat", "space_group": "C2/m", "cell": {"a": 11.931, "b": 3.997, "c": 6.846, "beta": 109.58}, "sites": [["Ca", "4i", 0.2285, 0, 0.2754], ["O", "4i", 0.3394, 0, 0.6298], ["H", "4i", 0.426, 0, 0.6691], ["Br", "4i", 0.1037, 0, 0.8174]]}}, "values": {"formation_energy_eV_per_atom": -2.21, "energy_above_hull_meV_per_atom": 0, "cohesive_energy_eV_per_atom": 4.43, "band_gap_eV": 5.26, "gap_is_direct": true, "least_direct_gap_eV": 5.26, "density_g_per_cm3": 3.21, "volume_Å3_per_atom": 17.7, "magnetic_order": "none", "dimensions_of_bonding": 3, "is_polar": false, "nearest_neighbours_Å": {"O–H": 0.96, "Ca–O": 2.3, "H–Br": 2.74}, "neighbours": {"Ca": "3 O (2 at 2.30 and 1 at 2.31 Å) and 4 Br (1 at 2.96, 2 at 3.06 and 1 at 3.28 Å)", "O": "1 H at 0.96 Å and 3 Ca (2 at 2.30 and 1 at 2.31 Å)", "H": "1 O at 0.96 Å, facing 2 Br at 2.74 Å (O–H···Br 126°)", "Br": "2 H at 2.74 Å (bonded to other atoms) and 4 Ca (1 at 2.96, 2 at 3.06 and 1 at 3.28 Å)"}, "shortest_distances_of_other_pairs_Å": {"Ca–Ca": 3.53}, "lowest_mixture_of_other_formulas": [{"formula": "Ca(OH)2", "space_group": "P-3m1", "share_of_atoms": 0.625, "formation_energy_eV_per_atom": -2.052, "structure_is_from": "the Materials Project"}, {"formula": "CaBr2", "space_group": "R-3m", "share_of_atoms": 0.375, "formation_energy_eV_per_atom": -2.298, "structure_is_from": "Alexandria"}], "energy_above_that_mixture_meV_per_atom": -65}, "notes_on_the_results": {"notes": ["DFT reaches this structure both by itself and after a learned potential has taken the relaxation's first steps. No distortion of lower symmetry was looked for, except any that an order of spins or orbitals brings, so the crystal may be unstable against one.", "Through its 3 O and 4 Br, Ca shares edges with 7 Ca, and corners with 4 Ca.", "The crystal's strongest bonds, judged by their lengths, formed layers before its relaxation, and now form a three-dimensional network. A bond that joins them, Ca–Br, has shortened from 3.80 to 3.28 Å.", "The CaBr₂ in the mixture lies 7 meV per atom below a measured form, which is in space group Pnnm (COD 4031227).", "Another structure of this formula, one from OQMD in space group P6_3mc, lies 1 meV per atom below the crystal, which counts as a tie, and its volume is about 4% smaller.", "No moments survive from a start with parallel spins.", "The band gap is direct, at Γ."]}, "run_times": {"relaxation_and_ground_state": ["The learned potential PET-MAD, first guess at the structure, which DFT may not use (8 atoms): 12 s on 4 vCPUs (AMD EPYC).", "r²SCAN+rVV10 single point, 3 runs (8 atoms): from 4 s to 12 s (both of those: 72 k-points, spin-polarised) on 4 vCPUs, summing to 22 s.", "r²SCAN+rVV10 relaxation, 3 runs (8 atoms): from 6 s (45 k-points, 2 steps) to 13 s (36 k-points, 7 steps) on 4 vCPUs, summing to 27 s.", "r²SCAN+rVV10 single point with band energies, 3 runs (8 atoms, 72 k-points): from 2 s (bands at 10 k-points) to 5 s (bands at 137 k-points) on 4 vCPUs (AMD EPYC), summing to 11 s.", "Together these used 4.8 vCPU-minutes."]}}